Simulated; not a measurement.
{"formula": "ZrO2", "space_group": "P2_1/c", "property": "the elastic constants, and the bulk, shear and Young's moduli", "method": {"name": "small strains, starting from the crystal as relaxed in r²SCAN+D3", "program": "our DFT code", "run_in": "r²SCAN+D3", "as_run": ["Our DFT code strained the relaxed crystal, in r²SCAN+D3."], "by_quantity": ["bulk modulus: r²SCAN+D3, Hill's mean"], "in_general": "The cell is strained slightly along each independent direction, its atoms are relaxed, and the elastic constants are read from the stresses, in the ground state's own method and magnetic order. The moduli are Hill's means for a dense polycrystal at 0 K. They say how a perfect crystal gives at first, and nothing of when it yields or breaks. Our DFT code, VASP or ABINIT gives the forces and stresses, and our own scripts fit the constants to them. Outside our DFT code they also relax the atoms, and they correct VASP's stress for its cutoff."}, "notes": ["Our DFT code strained the relaxed crystal, in r²SCAN+D3."], "values": {"bulk_modulus_in_GPa": 175, "shear_modulus_in_GPa": 93, "Young's_modulus_in_GPa": 237}, "structure": {"cell": {"a": 5.132, "b": 5.226, "c": 5.298, "beta": 99.24}, "sites": [["Zr", "4e", 0.2235, 0.0416, 0.2903], ["O", "4e", 0.0516, 0.742, 0.5203], ["O", "4e", 0.4276, 0.1601, 0.6614]], "relaxed_in": "r²SCAN+D3", "starting_structure": "a measured one from the Crystallography Open Database"}, "notes_on_the_results": {"notes": ["Elastic constants in GPa (atoms relaxed under strains of about 1%, x along a and y in the plane of a and b): C₁₁ = 309, C₁₂ = 174, C₁₃ = 75.7, C₂₂ = 417, C₂₃ = 153, C₃₃ = 226, C₄₄ = 91.1, C₅₅ = 89.4, C₆₆ = 134, C₁₅ = 53.5, C₂₅ = −2.9, C₃₅ = 20.3, C₄₆ = −10.2.", "A polycrystal, by Hill's mean: bulk modulus 175 GPa, shear modulus 93.0 GPa, Young's modulus 237 GPa, Poisson's ratio 0.27."]}, "run_times": {"this_calculation": ["Our DFT code, r²SCAN+D3 relaxation in a fixed cell for the elastic constants, 9 runs (12 atoms, 126 k-points): from 4 s (1 step) to 34 s (6 steps) on 16 vCPUs, summing to 3.5 min."]}}